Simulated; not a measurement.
{"formula": "VNi15Sn4", "space_group": "P4/mmm", "property": "orbital make-up of the electronic states", "method": {"name": "r²SCAN, with Löwdin's projections of the states", "program": "our DFT code", "known_error": "In our tests on 61 crystals, our DFT code and VASP agreed within 0.05 eV on a centre and 1 point on a share nine times in ten, but another choice of orbitals often changes a share by 10 to 60% of itself, and typically moves a centre by 0.1 eV, or by 0.3 for an early metal's d and 0.7 for a metal's p."}, "notes": ["Our DFT code projects the states on free atoms' orbitals, made orthogonal by Löwdin's method, and our own script averages over energy, so counts and shares are approximate.", "A shell's centre is the mean energy of the middle 80% of its filled states, over all its element's atoms, and its marks are the means around their 10% and 90% points. Its count includes its share of the bonds, so a formally empty shell has one too.", "Energies are from the Fermi level, and states are counted down to −12 eV, or −17 for V 3d, Sn 5s and Sn 5p. A shell may have gaps between its marks, so its centre is a mean and needn't be a level. Weight in a distant band can pull a mark far out, and the centre too.", "Densities of states are of both spins, and are converged to about 5%, except beside narrow peaks and in dips. Those at the Fermi level are averaged over about 0.1 eV, so beside a steep edge they take in its tail.", "The rest of the states lies in shells that aren't named, such as most elements' outer s, or in no orbital, as between the atoms. Most metals' empty p shells aren't projected on, so their neighbours' counts and shares take in part of that weight.", "These states are calculated without spin–orbit coupling, which would split Sn 5p."], "structure": {"cell": {"a": 3.662, "c": 18.187}, "sites": [["V", "1a", 0, 0, 0], ["Ni", "1c", 0.5, 0.5, 0], ["Ni", "2e", 0, 0.5, 0.5], ["Ni", "2h", 0.5, 0.5, 0.1928], ["Ni", "2h", 0.5, 0.5, 0.3973], ["Ni", "4i", 0, 0.5, 0.0896], ["Ni", "4i", 0, 0.5, 0.2956], ["Sn", "2g", 0, 0, 0.1948], ["Sn", "2g", 0, 0, 0.3984]], "relaxed_in": "r²SCAN", "starting_structure": "a calculated one from the Alexandria database"}, "values": {"filled_shells": {"V 3d": {"electrons_per_atom": 3.9, "centre_eV": -2.98, "lower_mark_eV": -4.8, "upper_mark_eV": -1.1}, "Ni 3d": {"electrons_per_atom": 8.9, "centre_eV": -2.02, "lower_mark_eV": -3.8, "upper_mark_eV": -0.7}, "Sn 5s": {"electrons_per_atom": 1.5, "centre_eV": -8.73, "lower_mark_eV": -10.9, "upper_mark_eV": -3.2}, "Sn 5p": {"electrons_per_atom": 3.0, "centre_eV": -4.71, "lower_mark_eV": -7.4, "upper_mark_eV": -2.1}}, "states_at_the_fermi_level_per_eV_per_atom": 0.24, "mean_states_per_eV_per_atom_in_ranges_from_the_fermi_level": {"−1.5 to 0 eV": 1.84, "−0.3 to 0 eV": 0.44, "0 to 0.3 eV": 0.53, "0 to 1.5 eV": 0.62}, "shares_at_the_fermi_level_percent": {"Ni 3d": 76, "Sn 5p": 12, "V 3d": 7, "the rest": 4}, "states_at_the_fermi_level_per_eV_per_atom_of_its_element": {"V 3d": 0.35, "Ni 3d": 0.24, "Sn 5s": 0.003, "Sn 5p": 0.15}}, "ground_state": {"method": "r²SCAN", "program": "our DFT code", "energy_above_hull_meV_per_atom": 4, "magnetic_order": "none"}, "notes_on_the_results": {"notes": ["Within 1.5 eV of the Fermi level the density of states, per eV and atom and averaged over about 0.1 eV, is highest (3.50) at −1.30 eV. It stays above half of that from −1.63 to −0.78 eV, which reaches beyond those 1.5 eV. Within 1.5 eV of the Fermi level it is lowest (0.24) at the Fermi level."]}, "run_times": {"this_property": ["Our DFT code, r²SCAN single point with density of states (20 atoms, 300 k-points, 1,296-point k-mesh for the density of states): 52 s on 16 vCPUs (AMD EPYC)."]}}